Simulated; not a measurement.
{"formula": "Sc2Ru3Al", "space_group": "Cmmm", "property": "plasma frequency and Fermi velocity", "method": {"name": "r²SCAN", "program": "The DFT code and BoltzTraP2 26.3.1", "known_error": "In our tests on 28 metals, its plasma frequencies missed the measured ones by 13% in the median and were mostly too high, most of all in the magnets Fe and FeSn, at 1.7 and 2.6 times the measured."}, "notes": ["BoltzTraP2 interpolated the bands from 2430 irreducible k-points. The sums over the Fermi surface are at 300 K, without spin–orbit coupling. The plasma frequency is Drude's, unscreened. All electrons are taken to have one mean free path λ, which isn't calculated. Correlations that make electrons heavier are left out."], "values": {"plasma_frequency_eV": 5.5, "rms_fermi_velocity_1e5_m_per_s": 4.76, "resistivity_times_mean_free_path_1e-16_ohm_m2": 8.76, "lowest_plasma_frequency_eV": 5.0, "highest_plasma_frequency_eV": 5.97, "resistivity_times_mean_free_path_along_best_axis_1e-16_ohm_m2": 7.98, "resistivity_times_mean_free_path_along_worst_axis_1e-16_ohm_m2": 10.2}, "structure": {"cell": {"a": 4.365, "b": 13.228, "c": 3.173}, "sites": [["Sc", "4i", 0, 0.3372, 0], ["Ru", "2c", 0.5, 0, 0.5], ["Ru", "4j", 0, 0.1602, 0.5], ["Al", "2a", 0, 0, 0]], "relaxed_in": "r²SCAN", "starting_structure": "a calculated one from the Alexandria database"}, "ground_state": {"method": "r²SCAN", "program": "dft", "energy_above_hull_meV_per_atom": 17, "magnetic_order": "none"}, "notes_on_the_results": {"notes": ["The plasma frequency is 5.97 eV along c, 5.50 along a and 5.00 along b, with a root mean square of 5.50. On their own k-mesh, these sums have 0.78 states per eV and atom at the Fermi level.", "The resistivity times λ is 7.98 × 10⁻¹⁶ Ω m² along c, 8.38 along a and 10.2 along b, with a harmonic mean of 8.76."]}, "run_times": {"this_property": ["r²SCAN single point with band energies, 4 runs (6 atoms, 480 k-points): from 14 s (bands at 149 k-points) to 21 s (bands at 320 k-points) on 4 vCPUs (AMD EPYC), summing to 75 s.", "r²SCAN single point with band energies, 4 runs (6 atoms, 480 k-points): from 6 s (bands at 360 k-points) to 14 s (bands at 1,215 k-points) on 16 vCPUs (AMD EPYC), summing to 41 s.", "BoltzTraP2, band interpolation and Boltzmann transport, 4 runs (6 atoms, 6 bands): from 8 s (149 irreducible k-points) to 41 s (2,430 irreducible k-points) on 4 vCPUs (AMD EPYC), summing to 70 s.", "Together these used 21 vCPU-minutes."]}}